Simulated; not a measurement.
{"formula": "Ca4SiN4", "space_group": "P2_1/c", "property": "electronic permittivity and Born charges", "method": {"name": "HSE06 perturbation theory, with the ions held, on the structure from r²SCAN", "program": "dft", "known_error": "In our tests of HSE06 on 19 crystals without moments, the electronic permittivity was typically 2% from the measured one, and at worst 35% too low."}, "notes": ["Those differ slightly, which adds to the error of any difference between the runs, and can by itself fail a check.", "The indices and the reflectance, at normal incidence, hold well below the gap and above the vibrations, and the polarisability is by Clausius and Mossotti's relation. A single permittivity is a mean over directions, and the single index and the reflectance follow from the mean electronic permittivity. The principal indices are listed lowest first, and the birefringence is their spread.", "Tensors have x along a and y in the plane of a and b, and a Born tensor is that of the atom at its site's listed position, with a row for each direction of the field. An element's sites are numbered in the structure's order.", "The structure's stability wasn't tested in HSE06.", "The remaining notes are on the crystal's structure and ground state.", "The gap in r²SCAN is typically 20 to 30% too narrow, by our tests."], "caution": "Some of these results are doubtful; see the notes after them.", "values": {"electronic_permittivity": 4.86, "refractive_index": 2.21, "principal_refractive_indices": [2.18, 2.198, 2.237], "birefringence": 0.058, "reflectance_below_the_gap": 0.141, "electronic_polarisability_Å3_per_formula_unit": 18.0, "electronic_permittivity_tensor": [[4.77, 0, -0.06], [0, 4.83, 0], [-0.06, 0, 4.99]], "born_charges_e": [{"site": "Ca1", "mean": 2.12, "tensor": [[2.09, -0.25, -0.1], [-0.26, 2.3, -0.08], [-0.01, -0.04, 1.98]]}, {"site": "Ca2", "mean": 2.35, "tensor": [[2.27, -0.4, -0.04], [-0.41, 2.27, 0.12], [0.1, 0.18, 2.51]]}, {"site": "Ca3", "mean": 2.21, "tensor": [[2.11, -0.2, -0.15], [-0.12, 1.92, -0.43], [-0.22, -0.34, 2.61]]}, {"site": "Ca4", "mean": 2.11, "tensor": [[2.27, -0.02, 0.42], [0, 2.37, 0.14], [0.25, 0.09, 1.7]]}, {"site": "Si", "mean": 2.71, "tensor": [[2.53, -0.14, -0.23], [-0.25, 2.66, -0.13], [0.01, -0.04, 2.94]]}, {"site": "N1", "mean": -2.91, "tensor": [[-3.22, 0.4, 0.5], [0.32, -2.75, -0.04], [0.29, -0.04, -2.76]]}, {"site": "N2", "mean": -2.84, "tensor": [[-2.46, -0.04, -0.19], [0.03, -2.96, 0.47], [-0.2, 0.55, -3.11]]}, {"site": "N3", "mean": -2.9, "tensor": [[-2.7, 0.31, 0.02], [0.18, -3.29, -0.35], [0.18, -0.33, -2.71]]}, {"site": "N4", "mean": -2.86, "tensor": [[-2.9, 0.39, -0.24], [0.42, -2.53, 0.28], [-0.39, 0.3, -3.16]]}]}, "structure": {"cell": {"a": 9.138, "b": 5.958, "c": 10.952, "beta": 116.29}, "sites": [["Ca", "4e", 0.0459, 0.0805, 0.3787], ["Ca", "4e", 0.149, 0.0776, 0.154], ["Ca", "4e", 0.3548, 0.6514, 0.2317], ["Ca", "4e", 0.4194, 0.244, 0.4563], ["Si", "4e", 0.233, 0.6464, 0.4516], ["N", "4e", 0.0941, 0.7458, 0.5114], ["N", "4e", 0.1626, 0.0684, 0.8256], ["N", "4e", 0.3001, 0.621, 0.8885], ["N", "4e", 0.3984, 0.5306, 0.6047]], "relaxed_in": "r²SCAN", "starting_structure": "a measured one from the Crystallography Open Database"}, "ground_state": {"method": "r²SCAN", "program": "dft", "energy_above_hull_meV_per_atom": 0, "magnetic_order": "none"}, "notes_on_the_results": {"notes": ["The field's k-mesh was a little too coarse. So HSE06's response is corrected by two thirds of the change that r²SCAN shows from that mesh to a converged one, since HSE06's electronic permittivity changed by about that share in our tests. Uncorrected, the mean electronic permittivity is 4.84.", "The remaining notes are on the crystal's structure and ground state.", "Learned potentials relaxed some other structures of this formula and put them higher, and DFT didn't calculate them, so one may still be lower."]}, "run_times": {"this_property": ["HSE06 single point (36 atoms, 12 k-points): 35 s on 16 vCPUs (AMD EPYC).", "HSE06 DFPT permittivity and Born charges with their ground state (36 atoms, 12 k-points): 21 min on 32 vCPUs (AMD EPYC).", "r²SCAN DFPT permittivity and Born charges with their ground state (36 atoms, 12 k-points): 2.4 min on 16 vCPUs (AMD EPYC).", "r²SCAN DFPT permittivity and Born charges with their ground state (36 atoms, 36 k-points, further k-points of its own for the field's response): 74 s on 16 vCPUs (AMD EPYC).", "Together these used 13 vCPU-hours."]}}